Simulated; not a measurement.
{"step": "CH3CHCH* → CH3CCH* + H*", "face": "IrAl(110)", "about": "Part of a network of reactions for the thermal atomic layer deposition of IrAl on itself. The slab was cut from the crystal at rev-vdW-DF2's lattice (a = 3.006 Å), and is 6.5 Å thick, with its lowest 50% of atoms held and Al and Ir outermost. In rev-vdW-DF2 it had the lowest surface energy, by only 1 to 3%, of 8 endings of 5 low-index faces that aren't polar, each in its smallest cell, at chemical potentials midway between those of the film's equilibria with its two neighbouring solids. In rev-vdW-DF2's tests of this slab with Cl, CO and an adatom, a finer k-mesh than the energies' moved an energy of adsorption by up to 0.04 eV (2.2%), a wider cell (where the site was the same) by 0.02 eV (1.0%), and more held layers by 0.08 eV (4.1%), where the percentages are of those energies' mean size.", "method": "Plane-wave PAW DFT in our DFT code. rev-vdW-DF2 made the structures and vibrations, from starts that learned potentials proposed, and r²SCAN+rVV10, optB88-vdW and RPBE are single points on those structures. optB88-vdW is close kin to rev-vdW-DF2, so their agreement shows little, and RPBE has no dispersion, so it binds large fragments too weakly. A star marks what is adsorbed. Each fragment is alone in its cell on a clean face, where a film that grows is crowded and rough. Energies are electronic, with no zero-point energy unless they say so. The slab is Al32Ir32, with its lowest 32 atoms held, in a cell of 1.02 nm² by 25 Å, with a dipole correction. Its k-mesh is 2×2 shifted for structures and 3×3 for energies, which are extrapolated from a Gaussian smearing of 0.2 eV. Each energy had a search for lower electronic states. rev-vdW-DF2's also tested for a magnet, and the other methods have spin only where it found one. Wavenumbers are with the slab held still, so by the reduced mass the stretch of a bond to one of its atoms is too low, by up to about half where that atom is much the lighter. Reactants and products are each at their lowest found, and apart, from runs that aren't among those timed here. Atoms count as bonded within 1.22 times the sum of their covalent radii plus 0.1 Å, and hollows of different stacking aren't told apart.", "search": "The learned potential PET-MAD began 18 scans and 40 guesses with the bonds half made, and refined the lowest, which it also tried at 24 other places. Another learned potential climbed from 32 copies of the lowest tops. DFT tried 1 of the lowest paths, and a lower one may exist. Moves between sites and conformers are taken to be faster than the step. One calculator jumped between all these structures, which is the likely cause of any warning on its trajectory's energy.", "known_errors": ["Against 15 barriers of small molecules on Ru, Rh, Ir and NiAl, derived from measurements (three are those of functionals that match molecular beams, one of them RPBE), the mean absolute error was 0.41 eV (46% of the mean size) in rev-vdW-DF2, 0.50 (55%) in r²SCAN+rVV10, 0.35 (39%) in optB88-vdW and 0.16 (18%) in RPBE. On average rev-vdW-DF2 put the 7 from the gas 0.56 eV (77%) too low, the 5 splittings on the surface 0.29 eV (31%) too low and the 3 recombinations 0.28 eV (22%) too high. In rev-vdW-DF2, 29 differences between them of over 0.2 eV (0.87 on average) were 58% off, and 86% had the right sign. So rev-vdW-DF2 missed our pass mark (0.2 eV and 25%, with differences under 50% off and 85% right in sign). RPBE met it. Trends between faces are barely tested. No measured case had a halogen, a precursor or a large ligand, or was on Mo or a silicide.", "A random 162 steps were searched again on PET-MAD alone, about three times as hard and from another seed. In rev-vdW-DF2 its top was over 0.1 eV lower (about 14% of a typical barrier) in 24, and that much higher in 11. Only 10 of the lower ones were converged saddles that lead to the products, and those were at most 0.5 eV lower.", "As a test of the program alone, VASP made r²SCAN+rVV10 single points on the same structures for 1099 steps of smaller fragments without spin. Its barriers differed from our DFT code's by a mean 0.004 eV (0.6% of their mean size), and by at most 0.03."], "outcome": "The top is a saddle that was converged on DFT's forces, with a negative curvature along its mode. DFT relaxations from its two sides gave the structures before and after it. Those could stop at 0.05 eV/Å, so either may be a shelf and no true minimum.", "top_above_the_reactants_eV": {"rev-vdW-DF2": 0.49, "r²SCAN+rVV10": 0.48, "optB88-vdW": 0.52, "RPBE": 0.55, "range": "0.07 eV, 14% of their mean size (0.04 eV without RPBE)"}, "reaction_energy_eV": {"rev-vdW-DF2": -0.6, "r²SCAN+rVV10": -0.72, "optB88-vdW": -0.57, "RPBE": -0.47, "range": "0.25 eV, 42% of their mean size (0.15 eV without RPBE)", "signs": "agree"}, "rates": {"about": "By transition-state theory, at kT/h over the highest in free energy of the top and the two sides, with no tunnelling, diffusion or count of equivalent paths. Where two fragments meet, a constant is per site, and is to be multiplied by both coverages. The adsorbate's atoms vibrate harmonically on a rigid slab, with imaginary modes and those under 50 cm⁻¹ raised to that, which understates the entropy of what is loosely bound.", "°C": [200, 300, 400], "forward": {"rev-vdW-DF2_zero_point_change_to_the_top_eV": -0.13, "rev-vdW-DF2_prefactor_over_the_top_at_300_°C_per_s": "7.3e+12", "log10_rate_constant_per_s": {"rev-vdW-DF2": [9.0, 9.8, 10.3], "r²SCAN+rVV10": [9.1, 9.8, 10.3], "optB88-vdW": [8.7, 9.5, 10.0], "RPBE": [8.4, 9.2, 9.8], "range": [0.7, 0.6, 0.5], "range_without_RPBE": [0.4, 0.3, 0.3]}}, "backward": {"rev-vdW-DF2_zero_point_change_to_the_top_eV": -0.01, "rev-vdW-DF2_prefactor_over_the_top_at_300_°C_per_s": "3.1e+12", "log10_rate_constant_per_s": {"rev-vdW-DF2": [1.0, 3.0, 4.4], "r²SCAN+rVV10": [-0.2, 2.0, 3.5], "optB88-vdW": [0.9, 2.9, 4.3], "RPBE": [1.6, 3.5, 4.9], "range": [1.8, 1.5, 1.4], "range_without_RPBE": [1.2, 1.0, 0.9]}}}, "in_rev-vdW-DF2": {"apart": {"CH3CHCH*": "C to 1 Al and 2 Ir; C to 1 Ir", "CH3CCH*": "C to 2 Al and 1 Ir (×2)", "H*": "H to 1 Ir"}, "along_the_path": {"before": {"eV_against_the_top_on_the_structures_mesh": -0.02, "parting_C3–H4_Å": 1.2, "bonded": "C to 1 Al and 1 Ir (×2); H to 1 Ir"}, "top": {"eV_against_the_top_on_the_structures_mesh": 0.0, "parting_C3–H4_Å": 1.38, "bonded": "C to 1 Al and 1 Ir (×2); H to 1 Ir"}, "after": {"eV_against_the_top_on_the_structures_mesh": -0.47, "parting_C3–H4_Å": 2.32, "bonded": "C to 1 Al and 1 Ir (×2); H to 1 Ir"}}, "at_the_top": {"bonds_to_the_slab_Å": {"C1–Ir(s)": [2.07], "C1–Al(s)": [2.29], "C3–Ir(s)": [2.22], "C3–Al(s)": [2.36], "H4–Ir(s)": [1.7]}, "own_bonds_Å": {"C1–H2": 1.1, "C1–C3": 1.38, "C3–H4": 1.38, "C3–C5": 1.51, "C5–H6": 1.11, "C5–H7": 1.1, "C5–H8": 1.1}, "bader_charge_e": -0.57, "bader_charges_e": {"C1": -0.38, "H2": 0.04, "C3": -0.33, "H4": 0.01, "C5": 0.03, "H6": 0.01, "H7": 0.02, "H8": 0.02}, "work_function_eV": {"clean": 5.22, "with_it": 4.63}, "d_band_centre_of_the_bonded_atoms_when_clean_eV": -1.69, "largest_move_of_a_slab_atom_Å": 0.14, "wavenumbers_cm-1": "492i 111 123 175 251 297 376 511 630 762 799 936 1004 1022 1142 1352 1387 1412 1438 1797 2898 2967 2980 3008", "structure_Å": "C1 0.00 0.00 1.61; H2 0.70 0.26 2.42; C3 -0.80 -1.12 1.76; H4 -2.12 -0.87 1.49; C5 -0.75 -2.08 2.92; H6 -0.25 -3.03 2.64; H7 -0.20 -1.65 3.76; H8 -1.77 -2.34 3.26; Al(s) 0.73 -1.45 0.00; Ir(s) -0.28 1.05 -0.15; Ir(s) -1.95 -1.35 -0.12"}}, "run_times": ["a search for a fragment's poses with the learned potential PET-MAD (72 atoms): 187 s on 16 vCPUs (AMD EPYC).", "a search for a step's saddles with the learned potential PET-MAD (72 atoms): 1,076 s on 16 vCPUs (Intel Xeon).", "rev-vdW-DF2 search for a saddle and its ends in our DFT code, with the learned potential PET-MAD choosing the steps (72 atoms): 428 s on 16 vCPUs (Intel Xeon).", "rev-vdW-DF2 relaxation of a slab in our DFT code (64 atoms): 18 s on 16 vCPUs (AMD EPYC).", "rev-vdW-DF2 single point on a slab in our DFT code, with a search for lower electronic states, 3 runs (64 to 72 atoms): 13 to 167 s each on 16 vCPUs (AMD EPYC).", "r²SCAN+rVV10 single point on a slab in our DFT code, with a search for lower electronic states, 2 runs (64 to 72 atoms): 79 to 86 s each on 16 vCPUs (AMD EPYC).", "optB88-vdW single point on a slab in our DFT code, with a search for lower electronic states, 2 runs (64 to 72 atoms): 30 to 101 s each on 16 vCPUs (AMD EPYC, Intel Xeon).", "RPBE single point on a slab in our DFT code, with a search for lower electronic states, 2 runs (64 to 72 atoms): 19 to 86 s each on 16 vCPUs (AMD EPYC, Intel Xeon).", "searches for saddles and their ends with a learned potential, and not DFT (72 atoms): 6 s on one shared H100.", "rev-vdW-DF2 force constants of an adsorbate by finite differences in our DFT code, 2 runs (72 atoms): 323 to 338 s each on 16 vCPUs (AMD EPYC, Intel Xeon)."]}